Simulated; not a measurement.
{"formula": "ThSiO4", "space_group": "P2_1/c", "property": "electric field gradients and quadrupole couplings", "method": {"name": "r²SCAN", "program": "dft", "known_error": "In our tests on 74 crystals, 83 quadrupole couplings of various elements lay typically 10% from the measured ones, and within 25% four times in five, though small ones can be far off."}, "notes": ["The gradients are for atoms at rest. Vzz is the tensor's principal value of largest size. A coupling is the size of eQVzz/h, for the isotope's tabulated quadrupole moment Q (Stone, IAEA, INDC(NDS)-0833, 2021). A site's number counts its element's sites in the structure's order.", "Spin–orbit coupling is left out, which can move the gradients at and beside Th. In our tests it moved some heavy elements' by next to nothing, and Bi's in Bi₂Se₃ by over half.", "We haven't compared a gradient at Th with measurement, so the known error doesn't cover it.", "The remaining notes are on the crystal's structure and ground state.", "A real form can lie above another if it is made at high pressure or temperature. DFT can also misrank two forms, as r²SCAN puts rutile above anatase, and hcp Co above bcc.", "The gap in r²SCAN is typically 20 to 30% too narrow, by our tests."], "structure": {"cell": {"a": 6.511, "b": 6.983, "c": 8.101, "beta": 125.88}, "sites": [["Th", "4e", 0.1853, 0.1541, 0.2834], ["Si", "4e", 0.3097, 0.6622, 0.1978], ["O", "4e", 0.1076, 0.6611, 0.6118], ["O", "4e", 0.1767, 0.002, 0.7485], ["O", "4e", 0.3455, 0.6052, 0.0212], ["O", "4e", 0.3991, 0.2138, 0.12]], "relaxed_in": "r²SCAN", "starting_structure": "a measured one from the Crystallography Open Database"}, "values": {"sites": {"Th": {"Vzz_1e21_V_per_m2": 34.1, "asymmetry": 0.5, "isotope": "229Th", "quadrupole_coupling_size_MHz": 2561, "highest_NQR_line_MHz": 735}, "Si": {"Vzz_1e21_V_per_m2": -1.93, "asymmetry": 0.46}, "O1": {"Vzz_1e21_V_per_m2": 2.99, "asymmetry": 0.36, "Vzz_axis": "towards a neighbouring Si", "isotope": "17O", "quadrupole_coupling_size_MHz": 1.85, "highest_NQR_line_MHz": 0.542}, "O2": {"Vzz_1e21_V_per_m2": 4.3, "asymmetry": 0.51, "Vzz_axis": "towards a neighbouring Si", "isotope": "17O", "quadrupole_coupling_size_MHz": 2.66, "highest_NQR_line_MHz": 0.764}, "O3": {"Vzz_1e21_V_per_m2": 3.27, "asymmetry": 0.58, "Vzz_axis": "towards a neighbouring Si", "isotope": "17O", "quadrupole_coupling_size_MHz": 2.02, "highest_NQR_line_MHz": 0.573}, "O4": {"Vzz_1e21_V_per_m2": 4.02, "asymmetry": 0.64, "Vzz_axis": "towards a neighbouring Si", "isotope": "17O", "quadrupole_coupling_size_MHz": 2.49, "highest_NQR_line_MHz": 0.7}}}, "ground_state": {"method": "r²SCAN", "program": "dft", "energy_above_hull_meV_per_atom": 13, "magnetic_order": "none"}, "notes_on_the_results": {"notes": ["By Löwdin's projections, O2's p orbital along the axis of Vzz holds 1.62 electrons, and the two across it 1.72 each on average; O3's p orbital along the axis of Vzz holds 1.63 electrons, and the two across it 1.71 each on average; O4's p orbital along the axis of Vzz holds 1.62 electrons, and the two across it 1.72 each on average. These counts move charge from anions to cations, so they compare only between sites with like neighbours, and to about 0.03 electron. In our tests an imbalance of under 0.2 electron followed the gradient poorly.", "The remaining notes are on the crystal's structure and ground state.", "The crystal lies 13 meV per atom above another structure of this formula, a measured one (COD 9007624) in space group I4_1/amd."]}, "run_times": {"this_property": ["r²SCAN single point with electric field gradients (24 atoms, 150 k-points): 12 s on 16 vCPUs (AMD EPYC).", "r²SCAN single point (24 atoms, 150 k-points): 14 s on 16 vCPUs (AMD EPYC).", "Together these used 6.9 vCPU-minutes."]}}